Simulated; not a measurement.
{"property": "hyperfine couplings of a paramagnetic defect, as ESR and ENDOR would see them", "host": "wurtzite AlN", "formula": "AlN", "defect": "C on a site of N next to an interstitial H", "symbol": "C_N–H_i", "charge": 1, "spin_S": "1/2", "method": "Every coupling is calculated by DFT, and not measured, in the plane-wave PAW program VASP 6.6.1 (a patched build), with the tensors as in Szász, Hornos, Marsman and Gali (Phys. Rev. B 88, 075202). Each is under its method's name: the screened hybrid HSE06; DD-PBE0, an unscreened hybrid with a share of 1/ε∞ = 0.236 of exact exchange (with ε∞ from r²SCAN in our DFT code); the meta-GGA r²SCAN; or the GGA PBEsol. With less exact exchange a trapped carrier tends to spread further. The cell has 160 sites, on r²SCAN's lattice from our DFT code, with the Γ point alone, a cutoff of 400 eV and the PAW files Al_GW, C, H and N. The starting structure and the spin came from an earlier search over sites, shapes and spins, in r²SCAN and HSE06 in our DFT code. HSE06 relaxed it at that spin, aiming at forces under 0.05 eV/Å. Each method was then made self-consistent at that one structure and spin, from HSE06's orbitals. To show the one k-point's error, which is probably smaller in the hybrids, PBEsol was also run on a 2×2×2 Monkhorst–Pack mesh. The contact term includes VASP's perturbative term for the core's polarisation at C and N, which VASP finds with a GGA's potential in every method. It leaves out the frozen core's polarisation at Al. The calculation is scalar-relativistic, with no spin–orbit coupling, and so has no g shift and no orbital term. It has no vibrations either. Nuclear spins, moments and abundances are from EasySpin's table, after Stone (IAEA INDC(NDS)-0658 and 0650).", "lab_check": "For nuclei other than transition-metal guests' own, the method passed its check against 73 measured couplings of 45 centres: HSE06's median error in a coupling's size was 7%, with 65 within 30%. DD-PBE0's was 7%, r²SCAN's 10% and PBEsol's 19%. HSE06's median error in 16 measured quadrupole couplings' sizes was 8%, and 58 of 71 centres had the point group of their source's model. Signs weren't checked, and many of the measured values were read from abstracts or from others' tables. Another 8 measured centres have no finished calculation.", "known_error": "In tests in HSE06 on a few centres, the largest coupling of the atom with the most spin changed by up to 7% in a cell twice as large (5 centres, in SiC, AlN, Si₃N₄ and HfO₂), by up to 3% with a higher cutoff and finer grids (9 centres), and by under 1% when relaxed further (10). In the first two of those tests, weaker couplings changed by up to 11% and 6%. All of those were at the Γ point. For five more centres in smaller cells of InGaZnO₄, In₂O₃ and ZnO, three of them at a mean-value point, the higher cutoff and finer grids changed none by over 4%. In narrower gaps the spin reaches further, and the errors are larger: for Se⁺ in Si, in PBEsol, 512 sites on a mesh changed the nearest Si's coupling by about 20%, and a weaker one by over a factor of two. Each PAW file was tested on a few small radicals or free ions, against all-electron X2C in PySCF in the same functional, with the coupling's operator by our own code. Each isotope below has VASP's error in a for the worst test with s-like spin, and for the worst with pure p or d spin, whose a comes from polarisation alone, where there was such a test. Those errors are percentages of the all-electron HSE06 value, and a positive one lies on the side away from zero. With p or d spin, much of r²SCAN's and PBEsol's difference from HSE06 in a is this error in the core's treatment, so b and the atoms' spins compare the functionals more fairly. The field gradients weren't tested in that way. Quadrupole couplings of B, Zn, Ga, Ge and In may be somewhat off. Searching 61 defects again, with three times the random moves, found a lower state at 7 of their 183 stable charges (4%).", "definitions": "Couplings are for H = S·A·I, with the state's whole spin S, and include the sign of the isotope's magnetic moment. The isotropic part a is the contact term. The axial part b is half of the dipolar principal value of largest size, so an axial tensor has a + 2b along its axis and a − b across it. At g = 2, 28.0 MHz splits a line by 1 mT. Vzz is the electric field gradient's principal value of largest size, and η is |Vxx − Vyy|/|Vzz|. In the methods other than HSE06, b and Vzz are from the principal values whose axes lie nearest to HSE06's. An atom's spin is the net spin, in electrons, of all the space that is nearer to it than to any other atom, so a vacancy's is shared among its neighbours. The parts by angular momentum are those within its PAW sphere, which misses much of a diffuse orbital and can take in some of a neighbour's. Places are in Å from the defect's middle. They and the axes are in the Cartesian frame of the primitive cell below. A small v is a vacancy.", "notes": ["The quadrupole coupling of Al may be somewhat too small, through its PAW file."], "structure_in_HSE06": {"in_words": "One H lies between the sites, with 1 C at 1.10 Å, 3 Al at 1.97 to 2.22 Å and 2 N at 2.23 to 2.24 Å. One C lies on a 4-fold site of N, with 1 H at 1.10 Å and 4 Al at 2.00 to 2.22 Å. Those two atoms are 1.10 Å apart.", "atoms_as_element_x_y_z_spin": ["H 0.00 -0.53 -0.16 0.06", "C 0.00 0.53 0.16 0.56", "Al -1.73 -0.33 0.76 0.01", "Al 1.74 -0.33 0.75 0.01", "Al 0.00 2.45 0.72 0.00", "Al 0.01 0.62 -2.06 0.05", "N -1.57 -2.09 0.12 0.00", "N 1.57 -2.09 0.12 0.00", "Al 0.00 -2.99 0.72 0.00"]}, "spin_on_all_atoms_by_element": {"HSE06": {"Al": 0.09, "C": 0.56, "H": 0.06, "N": 0.3}, "DD-PBE0": {"Al": 0.09, "C": 0.56, "H": 0.06, "N": 0.3}, "r²SCAN": {"Al": 0.07, "C": 0.53, "H": 0.05, "N": 0.34}, "PBEsol": {"Al": 0.09, "C": 0.43, "H": 0.05, "N": 0.44}, "PBEsol on the mesh": {"Al": 0.09, "C": 0.44, "H": 0.05, "N": 0.42}}, "isotopes": {"¹³C": {"I": "1/2", "γ/2π_MHz/T": 10.708, "natural_abundance_percent": 1.07, "tests_on_radicals": {"with s-like spin": {"all_electron_a_in_HSE06_MHz": 288, "VASP's_error_percent": {"HSE06": 1, "r²SCAN": 9, "PBEsol": 5}}, "with pure p spin": {"all_electron_a_in_HSE06_MHz": 83.2, "VASP's_error_percent": {"HSE06": 5, "r²SCAN": 40, "PBEsol": 19}}, "VASP's_error_in_b_in_HSE06_percent": 3}}, "¹H": {"I": "1/2", "γ/2π_MHz/T": 42.577, "natural_abundance_percent": 99.9885, "tests_on_radicals": {"with s-like spin": {"all_electron_a_in_HSE06_MHz": 1440, "VASP's_error_percent": {"HSE06": 0, "r²SCAN": 1, "PBEsol": 0}}}}, "²⁷Al": {"I": "5/2", "γ/2π_MHz/T": 11.103, "Q_barn": 0.1466, "natural_abundance_percent": 100.0, "tests_on_radicals": {"with s-like spin": {"all_electron_a_in_HSE06_MHz": 640, "VASP's_error_percent": {"HSE06": -1, "r²SCAN": -5, "PBEsol": 0}}, "with pure p spin": {"all_electron_a_in_HSE06_MHz": -118, "VASP's_error_percent": {"HSE06": 4, "r²SCAN": 11, "PBEsol": -4}}, "VASP's_error_in_b_in_HSE06_percent": 0}}, "¹⁴N": {"I": "1", "γ/2π_MHz/T": 3.078, "Q_barn": 0.02044, "natural_abundance_percent": 99.632, "tests_on_radicals": {"with s-like spin": {"all_electron_a_in_HSE06_MHz": 127, "VASP's_error_percent": {"HSE06": 2, "r²SCAN": 13, "PBEsol": 5}}, "with pure p spin": {"all_electron_a_in_HSE06_MHz": 26.2, "VASP's_error_percent": {"HSE06": 6, "r²SCAN": 67, "PBEsol": 22}}, "VASP's_error_in_b_in_HSE06_percent": 3}}}, "about_the_shells": "No symmetry was imposed on the runs. The approximate point group has those of the crystal's operations that keep the nearby atoms within 0.07 Å (0.2 Å in a flexible network, if its bonds match), and the main spins and their couplings within 15%, in HSE06 or on a mesh if one was run. Spins and tensors are averaged over it, since the supercell and its k-point often have less symmetry than the defect. Where they split like nuclei by more than that, the group found is too low. A shell is the nuclei of one element that lie about as far from the defect's middle and whose principal values match within about 5% of the largest, by symmetry or by chance. Its values are their mean, and its place, neighbours and axis are those of one of them. Only the defect's own atoms, those with the most spin and the most strongly coupled are given, and none that lies nearly as close to the defect's image in the next cell. The values are for one frozen structure, whose spin can be gathered on fewer atoms than ESR finds. A real centre that hops or tunnels between like distortions shows their average, and one on another of the host's sites may differ.", "approximate_point_group": "Cs", "shells": [{"nucleus": "¹³C", "count": 1, "role": "the defect's own and the one with the most spin in HSE06", "place_Å": "0.00 0.53 0.16", "neighbours": "1 H at 1.10 Å and 4 Al at 2.00 to 2.22 Å", "spin_on_each_atom": {"HSE06": 0.558, "DD-PBE0": 0.556, "r²SCAN": 0.531, "PBEsol": 0.426, "PBEsol on the mesh": 0.441}, "spin_in_its_sphere_in_HSE06": {"s": 0.016, "p": 0.308}, "isotropic_a_MHz": {"HSE06": 39.6, "DD-PBE0": 38.4, "r²SCAN": 81.1, "PBEsol": 29.4, "PBEsol on the mesh": 31.0}, "core's_part_of_a_in_HSE06_MHz": -61.9, "axial_b_MHz": {"HSE06": 55.3, "DD-PBE0": 55.2, "r²SCAN": 54.1, "PBEsol": 42.0, "PBEsol on the mesh": 43.5}, "principal_values_in_HSE06_MHz": [150, -16.5, -14.8], "axis_of_b_in_HSE06": "0.00 -0.27 0.96"}, {"nucleus": "¹H", "count": 1, "role": "the defect's own", "place_Å": "0.00 -0.53 -0.16", "from_the_nearest_atom_with_the_most_spin_Å": 1.1, "neighbours": "1 C at 1.10 Å", "spin_on_each_atom": {"HSE06": 0.057, "DD-PBE0": 0.057, "r²SCAN": 0.051, "PBEsol": 0.046, "PBEsol on the mesh": 0.047}, "spin_in_its_sphere_in_HSE06": {"s": -0.009, "p": 0.006}, "isotropic_a_MHz": {"HSE06": -36.9, "DD-PBE0": -36.6, "r²SCAN": -36.3, "PBEsol": -22.7, "PBEsol on the mesh": -23.5}, "axial_b_MHz": {"HSE06": -15.2, "DD-PBE0": -15.2, "r²SCAN": -14.8, "PBEsol": -11.6, "PBEsol on the mesh": -12.0}, "principal_values_in_HSE06_MHz": [-67.4, -30.8, -12.6], "axis_of_b_in_HSE06": "1.00 0.00 0.00"}, {"nucleus": "²⁷Al", "count": 1, "place_Å": "0.01 0.62 -2.06", "from_the_nearest_atom_with_the_most_spin_Å": 2.22, "neighbours": "3 N at 1.84 to 1.85 Å and 1 C at 2.22 Å", "spin_on_each_atom": {"HSE06": 0.053, "DD-PBE0": 0.053, "r²SCAN": 0.048, "PBEsol": 0.043, "PBEsol on the mesh": 0.044}, "spin_in_its_sphere_in_HSE06": {"s": -0.003, "p": 0.02, "d": 0.015}, "isotropic_a_MHz": {"HSE06": -32.1, "DD-PBE0": -31.9, "r²SCAN": -27.5, "PBEsol": -12.9, "PBEsol on the mesh": -13.4}, "axial_b_MHz": {"HSE06": 10.8, "DD-PBE0": 10.8, "r²SCAN": 9.83, "PBEsol": 8.02, "PBEsol on the mesh": 8.39}, "principal_values_in_HSE06_MHz": [-42.9, -42.9, -10.4], "axis_of_b_in_HSE06": "0.00 -0.02 1.00", "quadrupole_coupling_eQVzz/h_MHz": {"HSE06": 21.5, "DD-PBE0": 21.5, "r²SCAN": 20.2, "PBEsol": 18.7, "PBEsol on the mesh": 18.9}, "η_in_HSE06": 0.07}, {"nucleus": "²⁷Al", "count": 1, "place_Å": "0.00 2.45 0.72", "from_the_nearest_atom_with_the_most_spin_Å": 2.0, "neighbours": "3 N at 1.87 to 1.88 Å and 1 C at 2.00 Å", "spin_on_each_atom": {"HSE06": -0.003, "DD-PBE0": -0.003, "r²SCAN": -0.005, "PBEsol": 0.0, "PBEsol on the mesh": 0.0}, "spin_in_its_sphere_in_HSE06": {"s": -0.002, "p": -0.005, "d": 0.002}, "isotropic_a_MHz": {"HSE06": -20.7, "DD-PBE0": -20.5, "r²SCAN": -22.3, "PBEsol": -13.9, "PBEsol on the mesh": -13.6}, "axial_b_MHz": {"HSE06": -0.22, "DD-PBE0": -0.21, "r²SCAN": -0.46, "PBEsol": 0.01, "PBEsol on the mesh": 0.02}, "principal_values_in_HSE06_MHz": [-21.1, -20.5, -20.4], "axis_of_b_in_HSE06": "0.00 0.98 0.20", "quadrupole_coupling_eQVzz/h_MHz": {"HSE06": 7.58, "DD-PBE0": 7.57, "r²SCAN": 7.04, "PBEsol": 6.48, "PBEsol on the mesh": 6.49}, "η_in_HSE06": 0.3}, {"nucleus": "²⁷Al", "count": 2, "place_Å": "1.74 -0.33 0.75", "from_the_nearest_atom_with_the_most_spin_Å": 2.03, "neighbours": "3 N at 1.83 to 1.88 Å, 1 H at 1.97 Å and 1 C at 2.03 Å", "spin_on_each_atom": {"HSE06": 0.01, "DD-PBE0": 0.01, "r²SCAN": 0.008, "PBEsol": 0.009, "PBEsol on the mesh": 0.01}, "spin_in_its_sphere_in_HSE06": {"s": -0.002, "p": 0.004, "d": 0.005}, "isotropic_a_MHz": {"HSE06": -17.0, "DD-PBE0": -16.9, "r²SCAN": -17.3, "PBEsol": -12.6, "PBEsol on the mesh": -13.2}, "axial_b_MHz": {"HSE06": 3.56, "DD-PBE0": 3.55, "r²SCAN": 3.09, "PBEsol": 2.58, "PBEsol on the mesh": 2.72}, "principal_values_in_HSE06_MHz": [-20.8, -20.3, -9.9], "axis_of_b_in_HSE06": "0.89 -0.38 0.27", "quadrupole_coupling_eQVzz/h_MHz": {"HSE06": 8.2, "DD-PBE0": 8.19, "r²SCAN": 7.5, "PBEsol": 6.82, "PBEsol on the mesh": 6.94}, "η_in_HSE06": 0.71}, {"nucleus": "¹⁴N", "count": 2, "place_Å": "1.57 -0.29 2.62", "from_the_nearest_atom_with_the_most_spin_Å": 3.03, "neighbours": "4 Al at 1.87 to 1.90 Å", "spin_on_each_atom": {"HSE06": 0.052, "DD-PBE0": 0.052, "r²SCAN": 0.056, "PBEsol": 0.059, "PBEsol on the mesh": 0.061}, "spin_in_its_sphere_in_HSE06": {"s": 0.002, "p": 0.038}, "isotropic_a_MHz": {"HSE06": 3.89, "DD-PBE0": 3.8, "r²SCAN": 4.93, "PBEsol": 2.41, "PBEsol on the mesh": 2.26}, "core's_part_of_a_in_HSE06_MHz": -2.81, "axial_b_MHz": {"HSE06": 2.93, "DD-PBE0": 2.94, "r²SCAN": 3.14, "PBEsol": 3.09, "PBEsol on the mesh": 3.18}, "principal_values_in_HSE06_MHz": [9.75, 0.99, 0.94], "axis_of_b_in_HSE06": "0.51 -0.25 0.83", "quadrupole_coupling_eQVzz/h_MHz": {"HSE06": 0.24, "DD-PBE0": 0.24, "r²SCAN": 0.25, "PBEsol": 0.27, "PBEsol on the mesh": 0.27}, "η_in_HSE06": 0.78}, {"nucleus": "¹⁴N", "count": 2, "place_Å": "-1.56 -0.30 -2.38", "from_the_nearest_atom_with_the_most_spin_Å": 3.09, "neighbours": "4 Al at 1.85 to 1.92 Å", "spin_on_each_atom": {"HSE06": 0.044, "DD-PBE0": 0.044, "r²SCAN": 0.048, "PBEsol": 0.052, "PBEsol on the mesh": 0.052}, "spin_in_its_sphere_in_HSE06": {"s": 0.002, "p": 0.033}, "isotropic_a_MHz": {"HSE06": 3.41, "DD-PBE0": 3.34, "r²SCAN": 4.43, "PBEsol": 2.29, "PBEsol on the mesh": 2.29}, "core's_part_of_a_in_HSE06_MHz": -2.39, "axial_b_MHz": {"HSE06": 2.52, "DD-PBE0": 2.52, "r²SCAN": 2.7, "PBEsol": 2.75, "PBEsol on the mesh": 2.75}, "principal_values_in_HSE06_MHz": [8.44, 0.9, 0.88], "axis_of_b_in_HSE06": "0.47 0.24 0.85", "quadrupole_coupling_eQVzz/h_MHz": {"HSE06": 0.26, "DD-PBE0": 0.26, "r²SCAN": 0.27, "PBEsol": 0.33, "PBEsol on the mesh": 0.29}, "η_in_HSE06": 0.75}, {"nucleus": "¹⁴N", "count": 1, "place_Å": "0.00 2.43 -2.39", "from_the_nearest_atom_with_the_most_spin_Å": 3.18, "neighbours": "4 Al at 1.84 to 1.92 Å", "spin_on_each_atom": {"HSE06": 0.048, "DD-PBE0": 0.048, "r²SCAN": 0.051, "PBEsol": 0.052, "PBEsol on the mesh": 0.054}, "spin_in_its_sphere_in_HSE06": {"s": 0.002, "p": 0.035}, "isotropic_a_MHz": {"HSE06": 2.94, "DD-PBE0": 2.86, "r²SCAN": 3.96, "PBEsol": 1.64, "PBEsol on the mesh": 1.9}, "core's_part_of_a_in_HSE06_MHz": -2.61, "axial_b_MHz": {"HSE06": 2.72, "DD-PBE0": 2.73, "r²SCAN": 2.87, "PBEsol": 2.76, "PBEsol on the mesh": 2.83}, "principal_values_in_HSE06_MHz": [8.38, 0.23, 0.22], "axis_of_b_in_HSE06": "0.00 -0.58 0.82", "quadrupole_coupling_eQVzz/h_MHz": {"HSE06": 0.33, "DD-PBE0": 0.33, "r²SCAN": 0.33, "PBEsol": 0.33, "PBEsol on the mesh": 0.33}, "η_in_HSE06": 0.65}], "agreement_between_methods": {"about": "Each is against HSE06. The overlap is 1 − Σ|s − s′|/Σ(|s| + |s′|) over all atoms, and is 1 where their spins are the same. The counts and the mean are over the shells above that have a principal value of 5 MHz or more in HSE06, and the mean is of the changes' sizes, in the principal value whose axis lies nearest to that of HSE06's largest. DD-PBE0 has nearly HSE06's share of exact exchange in this host, so their agreement is little test.", "DD-PBE0": {"overlap_of_the_atoms'_spins": 1.0, "shells_with_the_same_sign_of_a": "8 of 8", "same_strongest_shell": true, "mean_change_in_the_largest_principal_value_percent": 1}, "r²SCAN": {"overlap_of_the_atoms'_spins": 0.95, "shells_with_the_same_sign_of_a": "8 of 8", "same_strongest_shell": true, "mean_change_in_the_largest_principal_value_percent": 12}, "PBEsol": {"overlap_of_the_atoms'_spins": 0.85, "shells_with_the_same_sign_of_a": "8 of 8", "same_strongest_shell": true, "mean_change_in_the_largest_principal_value_percent": 26}}, "host_crystal": {"space_group": "P6_3mc", "primitive_cell_Å": ["3.1071 0.0000 0.0000", "-1.5536 2.6908 0.0000", "0.0000 0.0000 4.9789"], "supercell_matrix": [[-4, 0, 0], [1, -2, 2], [2, 5, 0]], "nearest_image_Å": 12.4}, "run_times": ["a rough start in PBEsol or PBEsol+U, an HSE06 relaxation, and the couplings in HSE06 and then in the three other methods, and in PBEsol on a mesh, in VASP (161 atoms): 2,723 s on 16 vCPUs (AMD EPYC)."]}